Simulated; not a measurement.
{"material": "amorphous SiO₂/largely crystalline HfO₂ with an oxide layer of 75% Pm and 25% Sn", "family": "dipole layers between amorphous silica and largely crystalline hafnia", "design": {"dopant": "Sn", "codopant": "Pm", "share": 75}, "added_cations_1e14_per_cm2": {"Pm": 5.44, "Sn": 1.81}, "method": "Learned potentials made this structure. NEP89 quenched the two films, and PET-MAD relaxed them, and then, with every mass set to 25 u, melted the middle of the stack at 5000 K, held it at 3200 K for 4.5 ps, cooled it to 1400 K in 9 ps and then to 100 K, and relaxed it. r²SCAN in our DFT code at 500 eV (PAW, Γ point, dipole correction) then relaxed it for up to 12 steps, towards 0.12 eV/Å. Atoms tagged 0 stayed where the potentials put them, and those tagged 2 moved as one body. The undoped stacks' and crystalline oxides' values were calculated beforehand in our DFT code, with the same PAW files. A threshold shift is the vacuum step of a blank, which is the same stack with a layer of HfO₂, less this stack's. The learned potential is poor for open 4f shells, so it melted La in place of Pm, and only the DFT relaxation tells the two apart. There Pm is trivalent, with its 4f electrons held in the core, so their levels are left out of the gap.", "check_against_measurements": "This method missed its check: for six elements, differences between mean shifts were 0.32 V off, where 0.25 was allowed and predicting no change gives 0.44. That supports a large change's direction, and not its size. The other quantities are unchecked. No measured shift was compared for Pm. No measured shift was compared for Sn.", "limits": "There is no silicon channel, gate metal or fixed charge, and the layer was put at the interface by hand. The potentials have no explicit long-range electrostatics. PET-MAD's energies favour large dipoles more than r²SCAN's do, so it probably exaggerates differences between layers. The slab's free faces can set its gap. The melt's height is fixed by an assumed volume for each oxide, which the added thickness mostly repeats.", "note": "This is one small glass. Its step scatters from glass to glass by 0.6 to 1.2 V, depending on the layer, so only the mean of many is a prediction. A state's shares are as our DFT code divides it among the atoms, and another division would give other shares.", "caution": "Some of these results are doubtful; see the notes after them.", "zero_of_the_shifts": "The blank only adds HfO₂ to HfO₂, which should shift nothing, yet its vacuum step lies 0.26 ± 0.05 V from that of the stack with no layer, for an unknown cause. So the zero of these shifts is unsure by about that much, and those from the blank were mostly more negative than the measured ones.", "threshold_shift_of_all_cells_V": {"mean": -0.425, "standard_error": 0.08, "cells": 123, "mean_from_the_stack_with_no_layer": -0.168}, "r2SCAN": {"vacuum_step_hafnia_less_silica_eV": -0.514, "slab_gap_eV": 3.251, "highest_filled_state_shares": {"Si": 0.01, "O": 0.94, "Hf": 0.01, "Pm": 0.04, "Sn": 0.0}, "lowest_empty_state_shares": {"Si": 0.06, "O": 0.58, "Hf": 0.02, "Pm": 0.04, "Sn": 0.3}, "threshold_shift_V": -0.108, "largest_force_left_eV_per_angstrom": 0.081, "dopants": {"Pm": {"effective_coordination_number": 4.93, "oxygen_bond_angstrom": 2.349, "share_of_its_oxygens_on_Si": 0.67, "share_of_its_oxygens_on_Hf": 0.48}, "Sn": {"effective_coordination_number": 4.85, "oxygen_bond_angstrom": 2.02, "share_of_its_oxygens_on_Si": 0.8, "share_of_its_oxygens_on_Hf": 0.1}}, "Si_O_Si_bridges": 35, "oxygens_on_one_Si": 26, "O_O_bonds": 0}, "structure_from_the_learned_potentials": {"cell_angstrom": [10.5, 10.5, 30.0], "elements": "Si O O Si Si O O O O Si O O O Si O Si O Si O O O O Si O Si Si Si Si O O Si O O O Si Si Si Si O O O O Si O O O Si O O O O O O O O Si O O O O O O O O O Si O Si O Si O Si O O O Hf O O Hf O Hf Hf Hf O O Hf Hf O Hf O O O Hf O Hf O O O O O Hf Hf O O Hf O Hf O O O O O O Hf Hf O O Hf O O O O O Hf O Hf O O O Hf O Hf O O O Hf Hf O O Hf O O O O O Pm O O Pm O Pm Pm Pm O O Sn O O O O O O Pm O Sn", "tags": "011110101110101011011100011100110011010010000101001111111101111000100001212211212121211222211211112122212211112111122122121122222212211212112121111111111111111111111", "positions_angstrom": [[6.169, 8.598, 8.73], [2.308, 8.732, 13.636], [9.72, 3.237, 9.756], [9.836, 9.969, 11.343], [5.738, 0.911, 11.923], [3.147, 6.063, 6.971], [5.016, 7.822, 12.823], [7.966, 6.501, 6.228], [6.118, 9.842, 11.78], [7.83, 5.888, 12.022], [9.014, 9.779, 12.698], [3.481, 0.656, 8.391], [8.661, 4.513, 11.766], [1.668, 5.991, 7.661], [5.201, 5.992, 14.645], [1.436, 3.488, 6.362], [0.286, 2.954, 12.076], [1.03, 0.458, 19.019], [7.749, 8.847, 8.922], [8.296, 9.951, 16.65], [5.232, 1.341, 10.401], [3.152, 5.529, 11.139], [9.06, 3.06, 6.708], [9.16, 4.525, 7.352], [2.323, 1.757, 8.579], [10.048, 4.009, 11.114], [5.619, 4.781, 13.653], [1.794, 6.216, 10.691], [2.502, 4.258, 5.349], [5.231, 5.897, 5.571], [8.678, 7.752, 9.686], [7.812, 6.821, 10.696], [0.892, 1.212, 9.1], [1.892, 6.64, 9.141], [4.962, 8.704, 11.487], [8.834, 5.136, 19.39], [6.396, 6.218, 6.715], [2.072, 8.999, 12.059], [6.425, 4.864, 7.652], [9.197, 1.808, 7.741], [8.45, 6.702, 13.246], [5.918, 7.503, 7.571], [6.14, 3.351, 7.075], [2.119, 2.193, 7.026], [5.834, 2.175, 8.145], [2.979, 2.906, 9.524], [3.899, 4.96, 5.998], [1.501, 7.507, 11.635], [10.445, 3.09, 5.767], [4.702, 3.563, 6.326], [7.722, 2.143, 16.379], [9.767, 7.952, 15.601], [0.465, 5.319, 10.935], [4.488, 3.769, 13.041], [3.463, 9.306, 11.272], [0.43, 3.0, 13.685], [4.497, 1.038, 12.94], [9.28, 0.675, 10.343], [7.493, 2.953, 6.193], [4.586, 3.542, 15.61], [5.383, 8.052, 10.056], [9.803, 8.586, 10.444], [1.808, 2.269, 14.096], [9.209, 6.753, 8.559], [0.376, 6.528, 6.741], [5.028, 0.92, 8.809], [0.952, 10.1, 11.689], [9.854, 1.72, 9.224], [5.696, 10.062, 8.309], [9.309, 6.097, 7.111], [1.32, 4.409, 7.722], [7.177, 0.592, 16.488], [7.371, 10.144, 22.833], [4.427, 8.983, 15.692], [2.117, 2.408, 24.599], [5.622, 3.78, 23.124], [6.277, 5.357, 12.217], [7.762, 1.156, 19.333], [3.873, 6.363, 24.226], [2.737, 6.313, 20.023], [2.121, 3.778, 23.126], [6.352, 10.308, 19.501], [9.12, 9.03, 23.126], [5.773, 1.144, 20.952], [5.624, 5.218, 24.65], [7.274, 2.623, 20.52], [0.246, 8.118, 20.4], [7.37, 7.618, 22.642], [0.373, 6.365, 24.226], [0.368, 7.617, 22.642], [9.121, 7.66, 24.599], [5.745, 8.846, 20.971], [3.578, 3.142, 17.257], [5.623, 10.468, 24.649], [4.125, 4.824, 20.066], [3.583, 8.12, 18.231], [8.839, 5.938, 20.81], [7.669, 4.013, 19.064], [2.118, 7.658, 24.601], [1.842, 3.929, 17.131], [2.12, 9.029, 23.128], [7.373, 6.365, 24.225], [3.866, 7.617, 22.643], [8.063, 6.383, 18.588], [0.371, 1.116, 24.224], [0.371, 10.143, 22.836], [0.507, 2.95, 20.391], [5.582, 3.761, 21.036], [2.119, 8.794, 20.975], [2.321, 3.695, 20.945], [0.367, 2.366, 22.64], [5.396, 6.44, 20.242], [10.338, 4.51, 19.11], [3.846, 9.983, 17.302], [7.328, 7.357, 20.495], [9.121, 10.468, 24.65], [3.864, 2.366, 22.64], [3.738, 2.189, 14.345], [0.373, 4.894, 22.836], [2.122, 10.467, 24.65], [4.204, 10.29, 19.445], [5.618, 2.41, 24.595], [0.374, 4.455, 14.338], [3.875, 8.03, 20.231], [2.124, 5.217, 24.651], [3.872, 1.116, 24.224], [9.118, 2.41, 24.595], [3.871, 4.893, 22.836], [5.619, 7.659, 24.598], [9.121, 3.78, 23.124], [1.801, 1.102, 20.364], [7.372, 1.116, 24.222], [3.87, 10.142, 22.836], [7.398, 8.696, 18.948], [4.043, 2.654, 19.165], [5.62, 9.03, 23.125], [3.811, 1.486, 20.701], [7.367, 2.369, 22.639], [8.919, 4.991, 16.514], [8.746, 8.015, 17.36], [9.122, 5.218, 24.65], [0.208, 1.856, 18.706], [7.372, 4.895, 22.834], [3.59, 1.297, 16.191], [0.01, 9.844, 19.475], [4.578, 3.987, 10.603], [8.96, 8.63, 21.077], [5.884, 0.278, 17.476], [10.058, 3.242, 16.755], [1.974, 0.018, 17.815], [6.726, 5.222, 16.743], [7.676, 8.702, 14.289], [0.335, 6.754, 14.087], [0.035, 7.376, 18.548], [2.378, 6.625, 15.379], [7.658, 2.202, 14.208], [6.732, 0.5, 14.858], [6.905, 4.04, 14.373], [7.214, 7.414, 16.249], [9.636, 2.178, 14.335], [6.948, 1.896, 12.349], [9.149, 3.219, 21.077], [2.01, 6.313, 17.67], [4.274, 4.948, 18.065], [3.85, 7.588, 14.474]]}, "structure_after_r2SCAN": {"cell_angstrom": [10.5, 10.5, 30.0], "elements": "Si O O Si Si O O O O Si O O O Si O Si O Si O O O O Si O Si Si Si Si O O Si O O O Si Si Si Si O O O O Si O O O Si O O O O O O O O Si O O O O O O O O O Si O Si O Si O Si O O O Hf O O Hf O Hf Hf Hf O O Hf Hf O Hf O O O Hf O Hf O O O O O Hf Hf O O Hf O Hf O O O O O O Hf Hf O O Hf O O O O O Hf O Hf O O O Hf O Hf O O O Hf Hf O O Hf O O O O O Pm O O Pm O Pm Pm Pm O O Sn O O O O O O Pm O Sn", "tags": "011110101110101011011100011100110011010010000101001111111101111000100001212211212121211222211211112122212211112111122122121122222212211212112121111111111111111111111", "positions_angstrom": [[6.169, 8.598, 8.73], [2.274, 8.704, 13.604], [9.685, 3.239, 9.733], [9.823, 9.976, 11.338], [5.751, 0.892, 11.901], [3.147, 6.063, 6.971], [4.995, 7.805, 12.798], [7.966, 6.501, 6.228], [6.111, 9.824, 11.72], [7.803, 5.889, 12.008], [9.008, 9.849, 12.697], [3.481, 0.656, 8.391], [8.628, 4.503, 11.763], [1.668, 5.991, 7.661], [5.134, 5.951, 14.616], [1.436, 3.488, 6.362], [0.29, 2.98, 12.028], [0.961, 0.449, 18.82], [7.749, 8.847, 8.922], [8.291, 9.895, 16.522], [5.232, 1.369, 10.396], [3.09, 5.493, 11.17], [9.06, 3.06, 6.708], [9.16, 4.525, 7.352], [2.323, 1.757, 8.579], [10.009, 4.022, 11.085], [5.592, 4.744, 13.639], [1.757, 6.199, 10.684], [2.502, 4.258, 5.349], [5.231, 5.897, 5.571], [8.661, 7.742, 9.688], [7.774, 6.785, 10.655], [0.892, 1.212, 9.1], [1.892, 6.64, 9.141], [4.944, 8.687, 11.466], [8.777, 5.111, 19.218], [6.396, 6.218, 6.715], [2.048, 8.979, 12.03], [6.425, 4.864, 7.652], [9.197, 1.808, 7.741], [8.459, 6.745, 13.187], [5.918, 7.503, 7.571], [6.14, 3.351, 7.075], [2.119, 2.193, 7.026], [5.834, 2.175, 8.145], [2.971, 2.904, 9.516], [3.899, 4.96, 5.998], [1.447, 7.484, 11.635], [10.445, 3.09, 5.767], [4.702, 3.563, 6.326], [7.78, 2.102, 16.306], [9.739, 7.97, 15.465], [0.399, 5.34, 10.865], [4.5, 3.706, 12.98], [3.438, 9.272, 11.239], [0.442, 3.076, 13.633], [4.498, 0.98, 12.905], [9.276, 0.669, 10.326], [7.493, 2.953, 6.193], [4.608, 3.529, 15.496], [5.368, 8.038, 10.035], [9.766, 8.572, 10.476], [1.811, 2.337, 14.053], [9.209, 6.753, 8.559], [0.376, 6.528, 6.741], [5.028, 0.92, 8.809], [0.942, 10.09, 11.659], [9.854, 1.72, 9.224], [5.696, 10.062, 8.309], [9.309, 6.097, 7.111], [1.32, 4.409, 7.722], [7.195, 0.564, 16.392], [7.343, 10.135, 22.676], [4.415, 8.999, 15.604], [2.089, 2.4, 24.441], [5.593, 3.771, 22.966], [6.252, 5.344, 12.211], [7.757, 1.126, 19.218], [3.845, 6.355, 24.069], [2.691, 6.298, 19.888], [2.092, 3.77, 22.968], [6.334, 10.295, 19.365], [9.092, 9.021, 22.969], [5.72, 1.155, 20.782], [5.595, 5.209, 24.492], [7.242, 2.608, 20.367], [0.221, 8.093, 20.25], [7.341, 7.609, 22.484], [0.345, 6.356, 24.069], [0.34, 7.608, 22.484], [9.092, 7.651, 24.442], [5.718, 8.845, 20.817], [3.541, 3.221, 17.129], [5.594, 10.46, 24.492], [4.107, 4.838, 19.926], [3.488, 8.108, 18.097], [8.818, 5.919, 20.638], [7.595, 3.999, 18.902], [2.09, 7.65, 24.444], [1.783, 3.99, 17.029], [2.092, 9.02, 22.97], [7.344, 6.356, 24.068], [3.837, 7.608, 22.485], [7.971, 6.363, 18.454], [0.343, 1.107, 24.066], [0.342, 10.134, 22.678], [0.468, 2.93, 20.219], [5.539, 3.748, 20.882], [2.086, 8.791, 20.826], [2.285, 3.664, 20.782], [0.339, 2.358, 22.482], [5.356, 6.445, 20.112], [10.267, 4.459, 18.925], [3.799, 10.0, 17.191], [7.302, 7.348, 20.352], [9.092, 10.459, 24.492], [3.836, 2.358, 22.483], [3.733, 2.144, 14.288], [0.344, 4.885, 22.679], [2.093, 10.458, 24.493], [4.166, 10.279, 19.298], [5.59, 2.401, 24.438], [0.387, 4.553, 14.23], [3.832, 8.033, 20.086], [2.095, 5.208, 24.494], [3.843, 1.107, 24.067], [9.09, 2.401, 24.438], [3.843, 4.884, 22.679], [5.59, 7.651, 24.44], [9.093, 3.772, 22.966], [1.755, 1.103, 20.145], [7.343, 1.108, 24.065], [3.842, 10.134, 22.679], [7.393, 8.688, 18.808], [4.014, 2.668, 18.999], [5.592, 9.022, 22.968], [3.768, 1.502, 20.539], [7.338, 2.36, 22.482], [8.896, 5.026, 16.444], [8.73, 7.961, 17.24], [9.094, 5.21, 24.492], [0.135, 1.843, 18.506], [7.344, 4.887, 22.676], [3.58, 1.326, 16.135], [-0.018, 9.798, 19.285], [4.488, 3.935, 10.685], [8.94, 8.614, 20.919], [5.887, 0.266, 17.353], [10.053, 3.293, 16.658], [1.904, -0.003, 17.619], [6.722, 5.255, 16.615], [7.785, 8.725, 14.27], [0.362, 6.799, 14.016], [0.028, 7.304, 18.407], [2.32, 6.653, 15.34], [7.68, 2.206, 14.167], [6.768, 0.469, 14.764], [6.903, 4.039, 14.355], [7.194, 7.384, 16.118], [9.658, 2.284, 14.328], [6.957, 1.881, 12.326], [9.116, 3.215, 20.91], [1.992, 6.315, 17.591], [4.261, 4.995, 17.914], [3.83, 7.574, 14.442]]}, "notes_on_the_results": {"known_limit": "Where our DFT code holds a lanthanide's 4f shell in the core, it uses pslibrary's PAW files with an added f projector. That projector was set by agreement with VASP, so a repeat in VASP isn't wholly independent. "}, "run_times": ["melt and quench of 2 cells with the learned potential PET-MAD, 64 runs (165 atoms): 2,199 to 6,314 s each on 4 vCPUs (AMD EPYC, Intel Xeon).", "r²SCAN relaxation in our DFT code, 126 runs (165 atoms): 157 to 1,215 s each on 16 vCPUs (AMD EPYC, Intel Xeon).", "HSE06 single point in our DFT code, 4 runs (165 atoms): 413 to 1,012 s each on 16 vCPUs (AMD EPYC, Intel Xeon)."]}